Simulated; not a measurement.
{"formula": "C6H6N2S", "space_group": "P2_1/c", "property": "Bader charges", "method": {"name": "r²SCAN+rVV10, with Bader's analysis of the density", "program": "our DFT code", "known_error": "In our tests on over 100 crystals, our DFT code's and VASP's mean charges of an element differed by 0.01 e in the median, and by about 0.3 e at most, in perchlorates, where our DFT code's match a calculation with all the electrons."}, "notes": ["Sites are numbered by element in the order of the structure's list, and are given only where an element's atoms differ by 0.05 e or more.", "A Bader charge is not an oxidation state: in a salt it's usually smaller, and in an alloy it also counts how the atoms share the space.", "Our own script averages the atoms' charges, and gives any maximum of the density on a bond between two like atoms of a non-metal or metalloid to those atoms.", "The remaining notes are on the crystal's structure and ground state.", "In a crystal of molecules, the gap in r²SCAN+rVV10 was typically 35 to 45% narrower than by G₀W₀ in our tests."], "structure": {"cell": {"a": 5.724, "b": 7.379, "c": 15.293, "beta": 107.02}, "sites": [["C", "4e", 0.0102, 0.2223, 0.0793], ["C", "4e", 0.0535, 0.0386, 0.1218], ["C", "4e", 0.0819, 0.2528, 0.8449], ["C", "4e", 0.1368, 0.0833, 0.8852], ["C", "4e", 0.1597, 0.7064, 0.2009], ["C", "4e", 0.3373, 0.6628, 0.7042], ["H", "4e", 0.2122, 0.5765, 0.2336], ["H", "4e", 0.2044, 0.0657, 0.5492], ["H", "4e", 0.225, 0.1479, 0.3502], ["H", "4e", 0.3226, 0.0458, 0.9219], ["H", "4e", 0.3741, 0.2523, 0.6044], ["H", "4e", 0.5277, 0.6917, 0.7392], ["N", "4e", 0.2109, 0.1873, 0.5819], ["N", "4e", 0.2875, -0.0003, 0.1658], ["S", "4e", 0.271, 0.6939, 0.9676]], "relaxed_in": "r²SCAN+rVV10", "starting_structure": "a measured one from the Crystallography Open Database"}, "values": {"mean_charges_e": {"C": 0.22, "H": 0.22, "N": -1.3, "S": -0.02}, "charges_of_unlike_sites_e": {"C1": 0.29, "C2": 0.55, "C3": -0.03, "C4": -0.02, "C5": -0.03, "C6": 0.58, "H1": 0.08, "H2": 0.48, "H3": 0.08, "H4": 0.11, "H5": 0.48, "H6": 0.07}, "mean_basin_volumes_Å3": {"C": 10.1, "H": 5.2, "N": 15.5, "S": 30.9}}, "ground_state": {"method": "r²SCAN+rVV10", "program": "our DFT code", "energy_above_hull_meV_per_atom": 187, "magnetic_order": "none"}, "notes_on_the_results": {"notes": ["The remaining notes are on the crystal's structure and ground state.", "Its volume ends 8% smaller than in the measured structure from which it began. The calculation leaves out thermal and zero-point expansion."]}, "run_times": {"this_property": ["Our DFT code, r²SCAN+rVV10 single point with Bader charges (60 atoms, 60 k-points): 20 s on 16 vCPUs (AMD EPYC)."]}}